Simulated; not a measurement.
{"title": "HF splitting its H–F bond over TiCl and O, with a second HF as the proton's relay, on chlorinated rutile TiO₂(110), with 2.6 terminal Cl and 2.6 bridging Cl per nm²", "sort": "a cation's further halogenation", "process": "chemical etching, by neutral molecules or atoms in a vacuum, with no ions, light or solvent", "equation": "*TiCl + *O + HF(g) + HF(g) → *TiCl–F + *O–H + HF(g)", "notation": "A star marks an atom that is bound to the rest of the solid, a dot a dangling bond, and (g) one molecule or atom in the gas. A cation is written with every halogen that touches it, shared ones included, and without its other anions, so that isn't its valence.", "surface": "chlorinated rutile TiO₂(110), with 2.6 terminal Cl and 2.6 bridging Cl per nm².", "molecules": ["HF, hydrogen fluoride"], "series": [{"series": "A molecule parts over two of the surface's atoms (the etchant: HF; the surface: chlorinated rutile TiO₂(110), with 2.6 terminal Cl and 2.6 bridging Cl per nm²; the site: 1; the cation's halogens: Cl; the atoms to which its halves are drawn: Ti and O)", "what_changes": "the proton's relay", "here": "HF"}, {"series": "A molecule parts over two of the surface's atoms (the etchant: HF; the proton's relay: HF; the cation's halogens: Cl; the atoms to which its halves are drawn: a cation and O)", "what_changes": "the surface and its site", "here": "chlorinated rutile TiO₂(110), with 2.6 terminal Cl and 2.6 bridging Cl per nm²; site 1, Ti and O"}], "method": {"slab": "The slab was cut from the bulk crystal, with 3 trilayers, of which the lowest is held. Some of the top layer's O were each exchanged for two Cl, at places that were sought with the learned potential PET-MAD and ranked in r²SCAN+rVV10. Its back has split water, which stands in for the crystal below. For this record DFT relaxed all but the 54 held atoms of the slab's 129 (Ti₃₆H₁₂O₇₅Cl₆), in a periodic cell of 10.97 by 10.97 Å at 72° (1.15 nm²) that is 27.5 Å high.", "dft": "Plane-wave PAW DFT, with a cutoff of 570 eV (around which the plane waves fade out), a 2×2 mesh of k-points shifted from Γ by 0.5 and 0.5 of a step, Gaussian smearing of 0.01 eV and a dipole correction. Each gas is one molecule in a box, at the same cutoff. Structures were converged on r²SCAN+rVV10's own forces, to 0.03 eV/Å unless a doubt says otherwise, by our optimiser, in which a learned potential only chooses the next point. Each energy is then a single point with a search for lower electronic states, magnetic ones included. The values in HSE06-D3(BJ), rev-vdW-DF2, RPBE and ωB97M-V are such single points on r²SCAN+rVV10's structures, and not those methods' own minima or saddles. RPBE has no dispersion term, so can put a state that dispersion binds, as it does a large adsorbed molecule, far too high.", "search": "Paths were searched with the potential PET-MAD (PET-MAD-S 1.6, learned from r²SCAN without spin), with D3(BJ) added. From 7 choices of reacting atoms it relaxed 179 poses with the bonds half made, tried to climb from 26 of them to saddles, and drove the bonds from 16 other starts, and found 25 paths, repeats included. The choices were of these sorts: over two atoms that aren't bonded; over two bonded atoms. 3 of the lowest paths were then tried in DFT. The record gives one that runs downhill from the gas if there is one, and otherwise the lowest, preferring those without side reactions. A lower path, or another reaction altogether, may exist. Any barrier between the gas and the path's start wasn't searched for in DFT. Beside those counts, a second search from 40 new starts, with another learned potential, offered DFT one further path. The lowest product was also sought by a second search, from new starts. DFT also relaxed an adsorbed form that an earlier search had met on this surface, for this step or another. That gave the adsorbed complex.", "zero_point_terms": "They are harmonic, from the vibrations of 14 atoms at and around the reacting bonds, with all the others held.", "warnings": "The optimiser's points go through the program's interface for dynamics, which can warn of a trajectory's energy whenever the search jumps to an unrelated structure. A real change of electronic state at a given structure shows against its single point, and is then listed as a doubt."}, "known_errors": ["This sort of step hasn't been checked against measurements. Where 17 saddles from the same search were set against experiments, mostly for small molecules on silicon and metals, r²SCAN+rVV10's energy from the gas was off by 0.38 eV on average (70% of their mean size), and too low in 16.", "In a random 44 steps with a whole barrier, a harder search from another seed moved that by a mean 0.04 eV (3%), and lowered no highest saddle by over 0.05 eV, but in two it found only a barrier 0.3 or 0.5 eV (5 or 48%) higher. Of eight with a partial or stray path, it lowered one by 1.05 eV (75% of those barriers' mean). Of 11 with no barrier, it gave a saddle in one. ", "Energies are electronic ones, extrapolated to no smearing, with no zero-point, thermal or entropy terms and no spin–orbit coupling. They hold for this slab and coverage, and the slab's size wasn't varied for this case."], "doubts": ["Some of these results are doubtful; see the notes after them."], "reacting_bonds": {"mechanism_searched": "The molecule's F goes to Ti. Its H goes to O. The proton goes by way of a second HF, which takes it and gives up one of its own.", "site_and_mechanism": "over two atoms that aren't bonded", "bonds_to_form": ["Ti99–F130", "F132–H131", "O124–H133"], "bonds_to_break": ["F130–H131", "F132–H133"]}, "outcome": "No barrier was found along this path. DFT followed it downhill to the reacted state. It starts 0.57 eV below the reactants apart, with the gas's nearest atom 3.3 Å from one of the surface's. The gas can also stay whole, as the adsorbed complex, and the barrier from that is unknown. The step's largest rise is from the path's end to the products apart. The reacting atom loses a halogen on the way, so the path doesn't end in the named product.", "values": [{"quantity": "barrier from the path's start to its end, for a later part of the step", "definition": "No saddle was found, in r²SCAN+rVV10. The other methods didn't test that.", "eV": {"r²SCAN+rVV10": 0.0}}, {"quantity": "largest rise, with further reactions", "definition": "Each method's own largest rise from one state to a later one, between the reactants and the products, among the states that it calculated. In r²SCAN+rVV10 it's from the path's end to the products apart. It isn't that of the equation as written, since other bonds have changed too (in the surface after the step, Ti99–Cl129 parted; in the path's end, Ti99–Cl129 parted).", "eV": {"r²SCAN+rVV10": 0.64, "HSE06-D3(BJ)": 0.6, "rev-vdW-DF2": 0.59, "RPBE": 0.29, "ωB97M-V": 0.56}, "agreement": "The slab's 4 methods with dispersion span 0.08 eV, or 12% of r²SCAN+rVV10's value.", "zero_point_term_to_add_eV": {"r²SCAN+rVV10": -0.09}}, {"quantity": "adsorption energy", "definition": "The energy of the adsorbed complex less that of the reactants apart. It's negative where the gas binds, before it reacts. Only places near the reacting sites were searched.", "eV": {"r²SCAN+rVV10": -1.98, "HSE06-D3(BJ)": -1.71, "rev-vdW-DF2": -1.58, "RPBE": -0.42, "ωB97M-V": -1.78}, "agreement": "The slab's 4 methods with dispersion agree on the sign, and span 0.40 eV, or 20% of r²SCAN+rVV10's value. RPBE, without dispersion, has the same sign as r²SCAN+rVV10.", "zero_point_term_to_add_eV": {"r²SCAN+rVV10": 0.12}}, {"quantity": "reaction energy, with further reactions", "definition": "The energy of the products apart less that of the reactants apart. It's negative where the step releases energy. The surface after was relaxed from this path's end, and may not be in its lowest form. It isn't that of the equation as written, since other bonds have changed too (in the surface after the step, Ti99–Cl129 parted).", "eV": {"r²SCAN+rVV10": -1.26, "HSE06-D3(BJ)": -1.12, "rev-vdW-DF2": -1.04, "RPBE": -0.44, "ωB97M-V": -1.23}, "agreement": "The slab's 4 methods with dispersion agree on the sign, and span 0.22 eV, or 17% of r²SCAN+rVV10's value. RPBE, without dispersion, has the same sign as r²SCAN+rVV10.", "zero_point_term_to_add_eV": {"r²SCAN+rVV10": 0.09}}, {"quantity": "reaction energy before anything leaves, with further reactions", "definition": "The energy of the path's end less that of the reactants apart. It isn't that of the equation as written, since other bonds have changed too (in the path's end, Ti99–Cl129 parted).", "eV": {"r²SCAN+rVV10": -1.9, "HSE06-D3(BJ)": -1.72, "rev-vdW-DF2": -1.63, "RPBE": -0.73, "ωB97M-V": -1.79}, "agreement": "The slab's 4 methods with dispersion agree on the sign, and span 0.27 eV, or 14% of r²SCAN+rVV10's value. RPBE, without dispersion, has the same sign as r²SCAN+rVV10.", "zero_point_term_to_add_eV": {"r²SCAN+rVV10": 0.18}}, {"quantity": "desorption energy of what leaves, with further reactions", "definition": "The energy of the products apart less that of the path's end. It includes the surface's relaxation afterwards, and no barrier to it was searched for. It isn't that of the equation as written, since other bonds have changed too (in the surface after the step, Ti99–Cl129 parted; in the path's end, Ti99–Cl129 parted).", "eV": {"r²SCAN+rVV10": 0.64, "HSE06-D3(BJ)": 0.6, "rev-vdW-DF2": 0.59, "RPBE": 0.29, "ωB97M-V": 0.56}, "agreement": "The slab's 4 methods with dispersion agree on the sign, and span 0.08 eV, or 12% of r²SCAN+rVV10's value. RPBE, without dispersion, has the same sign as r²SCAN+rVV10.", "zero_point_term_to_add_eV": {"r²SCAN+rVV10": -0.09}}], "states": {"about": "All of these are r²SCAN+rVV10's, unless a key names another method. An atom's number is its place in the cell, and a bonded neighbour is any atom within about 1.3 times the sum of the covalent radii, which at a saddle can be a mere contact. Energies count from the surface before the step, with any arriving gas far away. Stiff vibrations are the harmonic ones above 1300 cm⁻¹, of the atoms around the reacting bonds alone. A slab's gap and edges are those of the whole thin slab at its k-points, surface states and underside included, so they aren't the material's own. Those points omit Γ, so they can overstate even the slab's gap, and serve only to compare states. Where a molecule has no bound empty level, its LUMO is a state of its box. The dipole is the whole cell's, and is positive where its positive end is on top.", "in_order": [{"state": "the surface before the step", "is": "a minimum", "bonded_neighbours_Å": {"Ti99": "O120 1.95, O116 1.96, O111 1.96, O113 1.98, O87 2.27, Cl129 2.21", "O124": "Ti103 1.78, Ti108 1.82"}, "bader_charges_e": {"Ti99": 2.3, "O124": -1.0}, "gap_eV": {"r²SCAN+rVV10": 2.16, "HSE06-D3(BJ)": 3.14}, "band_edges_from_the_vacuum_eV": {"r²SCAN+rVV10": {"highest_filled": -8.24, "lowest_empty": -6.08}, "HSE06-D3(BJ)": {"highest_filled": -8.82, "lowest_empty": -5.68}}, "dipole_e_Å": -1.05}, {"state": "the first arriving gas", "is": "a molecule of HF", "lengths_Å": {"F130–H131": 0.92}, "stiff_vibrations_per_cm": [4095], "bonded_neighbours_Å": {"F130": "H131 0.92", "H131": "F130 0.92"}, "bader_charges_e": {"F130": -0.72, "H131": 0.72}, "homo_lumo_gap_eV": {"r²SCAN+rVV10": 9.73, "HSE06-D3(BJ)": 10.74}}, {"state": "the second arriving gas", "is": "a molecule of HF", "lengths_Å": {"F132–H133": 0.92}, "stiff_vibrations_per_cm": [4095], "bonded_neighbours_Å": {"F132": "H133 0.92", "H133": "F132 0.92"}, "bader_charges_e": {"F132": -0.72, "H133": 0.72}, "homo_lumo_gap_eV": {"r²SCAN+rVV10": 9.73, "HSE06-D3(BJ)": 10.74}}, {"state": "the adsorbed complex", "is": "a minimum off the path, the lowest that was found with the gas whole, which may lie at another site", "energy_eV": -1.98, "lengths_Å": {"F132–H131": 4.03, "F130–H131": 1.0, "F132–H133": 1.0, "F130–Ti102": 2.12, "F132–Ti97": 2.13}, "stiff_vibrations_per_cm": [2557, 2602], "bonded_neighbours_Å": {"Ti97": "O85 1.83, O118 1.92, O117 1.94, O109 1.95, O114 1.97, F132 2.13", "Ti102": "O90 1.87, O114 1.93, O111 1.93, O120 1.95, O117 1.95, F130 2.12", "F130": "H131 1.00, Ti102 2.12", "H131": "F130 1.00", "F132": "H133 1.00, Ti97 2.13", "H133": "F132 1.00"}, "bader_charges_e": {"Ti97": 2.37, "Ti102": 2.38, "F130": -0.74, "H131": 0.7, "F132": -0.74, "H133": 0.69, "sum over the atoms from the gas": -0.1}, "gap_eV": {"r²SCAN+rVV10": 2.31, "HSE06-D3(BJ)": 3.32}, "dipole_e_Å": -1.03, "other_bonds_since_the_reactants": "Ti97–F132 and Ti102–F130 formed"}, {"state": "the path's start", "is": "no minimum, but the point from which DFT's free relaxation began, as the potential's search placed it", "energy_eV": -0.57, "lengths_Å": {"Ti99–F130": 3.49, "F132–H131": 1.71, "O124–H133": 3.25, "F130–H131": 0.93, "F132–H133": 0.93}, "other_bonds_since_the_reactants": "Ti102–Cl129 formed, and O90–Ti102 and Ti99–Cl129 parted"}, {"state": "the path's end", "is": "a minimum", "energy_eV": -1.9, "lengths_Å": {"Ti99–F130": 1.84, "F132–H131": 0.96, "O124–H133": 1.0, "F130–H131": 1.54, "F132–H133": 1.57}, "stiff_vibrations_per_cm": [3113, 3404], "bonded_neighbours_Å": {"Ti99": "F130 1.84, O120 1.92, O111 1.94, O116 1.98, O113 1.99, O87 2.05", "O124": "H133 1.00, Ti108 1.93, Ti103 1.95", "F130": "Ti99 1.84", "H131": "F132 0.96", "F132": "H131 0.96", "H133": "O124 1.00"}, "bader_charges_e": {"Ti99": 2.4, "O124": -1.24, "F130": -0.68, "H131": 0.76, "F132": -0.75, "H133": 0.69}, "gap_eV": {"r²SCAN+rVV10": 2.08, "HSE06-D3(BJ)": 3.05}, "dipole_e_Å": -1.14, "other_bonds_since_the_reactants": "Ti102–Cl129 formed, and O90–Ti102 and Ti99–Cl129 parted"}, {"state": "the surface after the step", "is": "a minimum", "lengths_Å": {"Ti99–F130": 1.77, "O124–H133": 0.96}, "stiff_vibrations_per_cm": [3803], "bonded_neighbours_Å": {"Ti99": "F130 1.77, O120 1.95, O116 1.96, O111 1.97, O113 1.98, O87 2.13", "O124": "H133 0.96, Ti108 1.95, Ti103 1.99", "F130": "Ti99 1.77", "H133": "O124 0.96"}, "bader_charges_e": {"Ti99": 2.4, "O124": -1.22, "F130": -0.62, "H133": 0.65}, "gap_eV": {"r²SCAN+rVV10": 2.07, "HSE06-D3(BJ)": 3.04}, "band_edges_from_the_vacuum_eV": {"r²SCAN+rVV10": {"highest_filled": -8.12, "lowest_empty": -6.05}, "HSE06-D3(BJ)": {"highest_filled": -8.7, "lowest_empty": -5.66}}, "dipole_e_Å": -1.02, "other_bonds_since_the_reactants": "Ti102–Cl129 formed, and O90–Ti102 and Ti99–Cl129 parted"}, {"state": "the leaving gas", "is": "a molecule of HF", "lengths_Å": {"F132–H131": 0.92}, "stiff_vibrations_per_cm": [4091], "bonded_neighbours_Å": {"H131": "F132 0.92", "F132": "H131 0.92"}, "bader_charges_e": {"H131": 0.72, "F132": -0.72}, "homo_lumo_gap_eV": {"r²SCAN+rVV10": 9.74, "HSE06-D3(BJ)": 10.74}}]}, "structures": {"about": "Positions in Å of the reacting groups and the atoms that hold them, with the vacuum along +z. The minima and saddles are r²SCAN+rVV10's. The slab is periodic in its plane, so two bonded atoms may be printed a cell apart.", "the path's start": "O87 9.52 6.97 12.82; Ti99 9.54 6.98 14.62; Ti103 10.39 3.58 14.88; Ti108 12.67 5.23 14.96; O111 9.97 8.84 14.90; O113 7.60 7.09 14.90; O116 9.09 5.10 14.89; O120 11.43 6.83 14.89; O124 11.48 4.36 16.05; F130 9.18 6.80 18.08; H131 9.73 6.40 18.73; F132 10.81 5.53 19.73; H133 11.39 5.00 19.24", "the path's end": "O87 9.51 6.96 12.83; Ti99 9.55 6.97 14.88; Ti103 10.34 3.52 14.72; Ti108 12.73 5.26 14.90; O111 10.00 8.86 14.83; O113 7.56 7.08 14.82; O116 9.08 5.06 14.80; O120 11.46 6.82 14.82; O124 11.47 4.37 16.07; F130 9.46 6.92 16.72; H131 10.18 6.09 17.80; F132 10.67 5.41 18.25; H133 11.23 4.65 16.99"}, "notes_on_the_results": {"doubts": ["Binding on this face swings with the number of layers. On the bare slab, split water is bound about 0.1 eV (8%) more strongly than the mean for six and seven layers, and NH₃ within 2% of it. The slab's lowest empty level lies in its lower half, about 0.2 eV inside the upper half's gap. Its Cl are crowded, as close as about 3 Å, so taking one off also releases strain.", "By the path's end, Ti99–Cl129 parted too. The equation doesn't show that, and the energies include it.", "By the path's start Cl129 has already moved by over 1 Å, with Ti102–Cl129 formed, and Ti99–Cl129 parted. No saddle was located for that, and one may lie higher."]}, "run_times": ["search for the step's paths with the learned potential PET-MAD and D3(BJ) (133 atoms): 6,333 s on 16 vCPUs (AMD EPYC).", "starts for a second search with the learned potential PET-MAD and D3(BJ) (133 atoms): 432 s on 8 vCPUs (Intel Xeon).", "searches for saddles and their ends with a learned potential, and not DFT (133 atoms): 84 s on one shared H100.", "single points on a second search's paths with the learned potential PET-MAD and D3(BJ) (133 atoms): 262 s on 4 vCPUs (AMD EPYC).", "r²SCAN+rVV10 relaxation, with the learned potential PET-MAD choosing the steps, 7 runs (129 to 133 atoms): 141 to 417 s each on 16 vCPUs (AMD EPYC, AMD EPYC 9755, Intel Xeon 6975P-C).", "r²SCAN+rVV10 single point, with a search for lower electronic states, 9 runs (129 to 133 atoms): 216 to 1,054 s each on 16 vCPUs (AMD EPYC, AMD EPYC 9755, Intel Xeon).", "r²SCAN+rVV10 relaxation of a molecule in the DFT code, with the learned potential PET-MAD choosing the steps, 2 runs (2 atoms): 11 to 32 s each on 8 vCPUs (AMD EPYC, Intel Xeon).", "r²SCAN+rVV10 single point of a molecule in the DFT code, with a search for lower electronic states, 2 runs (2 atoms): 17 to 32 s each on 8 vCPUs (AMD EPYC, Intel Xeon).", "r²SCAN+rVV10 search for saddles and their ends in the DFT code, with the learned potential PET-MAD choosing the steps (133 atoms): 1,686 s on 16 vCPUs (Intel Xeon).", "search for the lowest product with the learned potential PET-MAD and D3(BJ), 2 runs (131 to 133 atoms): 412 to 916 s each on 16 vCPUs (AMD EPYC, Intel Xeon).", "first guesses at the step's saddles with the learned potential PET-MAD and D3(BJ) (131 atoms): 536 s on 16 vCPUs (AMD EPYC).", "relaxations with a learned potential, and not DFT (131 atoms): 43 s on one shared H100.", "checks of the proposed structures with the learned potential PET-MAD and D3(BJ) (131 atoms): 35 s on 8 vCPUs (AMD EPYC).", "rev-vdW-DF2 single point of a molecule in the DFT code, with a search for lower electronic states, 2 runs (2 atoms): 9 to 27 s each on 8 vCPUs (AMD EPYC, Intel Xeon).", "RPBE single point of a molecule in the DFT code, with a search for lower electronic states, 2 runs (2 atoms): 6 to 17 s each on 8 vCPUs (AMD EPYC, Intel Xeon).", "HSE06-D3(BJ) single point of a molecule in the DFT code, with a search for lower electronic states, 2 runs (2 atoms): 12 to 30 s each on 8 vCPUs (AMD EPYC, Intel Xeon).", "ωB97M-V single point of a molecule in the DFT code, with a search for lower electronic states, 2 runs (2 atoms): 30 to 89 s each on 8 vCPUs (AMD EPYC, Intel Xeon).", "rev-vdW-DF2 single point, with a search for lower electronic states (129 atoms): 115 s on 16 vCPUs (AMD EPYC).", "RPBE single point, with a search for lower electronic states (129 atoms): 271 s on 16 vCPUs (AMD EPYC 9755).", "HSE06-D3(BJ) single point, with a search for lower electronic states (129 atoms): 2,242 s on 16 vCPUs (Intel Xeon).", "a run of the DFT code that needed more memory (129 atoms): 1,278 s on 16 vCPUs (AMD EPYC).", "ωB97M-V single point, with a search for lower electronic states (129 atoms): 2,715 s on 32 vCPUs (Intel Xeon).", "rev-vdW-DF2 single points on 3 structures in the DFT code, with a search for lower electronic states (133 atoms): 763 s on 16 vCPUs (AMD EPYC 9755).", "RPBE single points on 3 structures in the DFT code, with a search for lower electronic states (133 atoms): 767 s on 16 vCPUs (AMD EPYC 9755).", "HSE06-D3(BJ) single points on 3 structures in the DFT code, with a search for lower electronic states (133 atoms): 103 s on one H100.", "ωB97M-V single points on 3 structures in the DFT code, with a search for lower electronic states (133 atoms): 256 s on one H100.", "r²SCAN+rVV10 force constants by finite differences in the DFT code, 4 runs (129 to 133 atoms): 1,736 to 3,257 s each on 16 vCPUs (AMD EPYC, AMD EPYC 9755, Intel Xeon).", "r²SCAN+rVV10 force constants by finite differences in the DFT code, 2 runs (2 atoms): 25 to 73 s each on 8 vCPUs (AMD EPYC, Intel Xeon)."]}